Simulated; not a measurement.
{"formula": "Sr2SnO4", "space_group": "I4/mmm", "property": "doping limits", "method": {"name": "r²SCAN supercells of the charged native defects, at one k-point, corrected for their size, and set against HSE06's band edges", "program": "VASP 6.6.1, with our DFT code for the band edges and the permittivity, and pydefect 0.10.1 for the correction", "known_error": "Where two crystals' limits differed by 0.75 eV or more, the one with the lower value had reached the higher measured carrier density in 26 of 26 p-type pairs, mostly against three oxides, and 36 of 47 n-type ones, and in wide gaps the limits can be too hopeful by 0.7 eV or more."}, "notes": ["The limits are from vacancies of Sr, Sn and O; interstitial Sr, Sn and O; the antisites O on Sr, O on Sn, Sr on O, Sn on O, Sn on Sr and Sr on Sn. Net charges are in brackets, with any spin. With its electrons paired, each is taken at its usual charges, or, if it has none, at growing charges of both signs, up to one that is too great for it, and beyond 4 only as far as its ions' full charges lead. Unpaired electrons are tried where one of those states has a level for them. A listed state needn't be the defect's stable one anywhere in the gap, and at a high charge may include carriers that the host traps beside it. The supercell has 63 atoms, and its images lie 10.7 Å apart. There, at one mean-value k-point, away from Γ, VASP relaxed 90 defect structures with PBEsol, and then, with r²SCAN, each defect's best at each charge that it held. A relaxation stops, often at its first step in the second functional, once it is predicted to gain under 4 meV more in the first or 8 meV in the second, and that gain is counted. One that runs out of steps may have up to 50 meV left. The size correction (after Kumagai and Oba) uses a static permittivity of 12 to 28 by axis.", "A limit is the Fermi level at which the first of these native defects costs nothing, and says nothing of whether a dopant dissolves or is shallow.", "The remaining notes are on the crystal's structure and ground state.", "The gap in r²SCAN is typically 20 to 30% too narrow, by our tests."], "values": {"host_band_gap_eV": 4.51, "p_type_limit_above_valence_band_eV": 0.97, "n_type_limit_below_conduction_band_eV": null, "growth_for_these_limits": "the best for each doping"}, "structure": {"cell": {"a": 4.057, "c": 12.622}, "sites": [["Sr", "4e", 0, 0, 0.3537], ["Sn", "2a", 0, 0, 0], ["O", "4c", 0, 0.5, 0], ["O", "4e", 0, 0, 0.1633]], "relaxed_in": "r²SCAN", "starting_structure": "a calculated one from the Materials Project"}, "ground_state": {"method": "r²SCAN", "program": "our DFT code", "energy_above_hull_meV_per_atom": 6, "magnetic_order": "none"}, "notes_on_the_results": {"notes": ["Aligned by the mean electrostatic potential, HSE06's valence-band top lies 0.77 eV below r²SCAN's, and its conduction-band bottom 0.14 eV above r²SCAN's, whose gap is 3.60 eV with the supercell's settings. These values leave out spin–orbit coupling, which hardly changes the ground state's gap. The chemical potentials are bounded by the crystal's competing phases, calculated in our DFT code with r²SCAN at 0 K, and by O₂ at 1000 K and 1 bar, with free energies from CODATA and the NIST-JANAF tables. Any lower form of its own formula is ignored.", "p-type limit: 0.97 eV, counted from the valence-band top into the gap. With the Fermi level there, the O vacancy (2+) costs nothing. This is in the growth that favours p-type doping most, with chemical potentials, counted from the elements at 0 K, of −4.85 eV for Sr, −4.35 eV for Sn and −1.10 eV for O, in equilibrium with O₂ gas at 1000 K and 1 bar and solid SrO from the Materials Project.", "In that growth, with the Fermi level at the valence-band top, the formation energies, in the order in which the donors would pin it, are −1.94 eV for the O vacancy (2+), −0.53 eV for Sn on Sr (2+), −0.92 eV for Sn on O (6+), −0.53 eV for interstitial Sn (4+), −0.32 eV for Sr on O (4+), 0.06 eV for interstitial Sr (2+), 0.50 eV for Sn on O (5+, spin 1/2), 1.77 eV for Sn on O (4+), 1.72 eV for Sr on O (3+, spin 1/2), 1.82 eV for interstitial Sn (3+, spin 1/2), 0.95 eV for the O vacancy (+, spin 1/2), 4.62 eV for Sn on O (3+, spin 1/2), 3.57 eV for interstitial Sn (2+), 3.75 eV for Sr on O (2+), 2.13 eV for Sn on Sr (+, spin 1/2), 7.17 eV for Sn on O (2+), 3.82 eV for O on Sr (+, spin 1/2), 6.38 eV for O on Sn (+, spin 1/2), 7.67 eV for Sr on O (+, spin 1/2) and 10.40 eV for Sn on O (+, spin 1/2). For a lower form of Sn on O (2+) and a lower form of Sn on O (6+) there is only a rough estimate from PBEsol, by which each would pin the Fermi level later. Around the O vacancy (2+), its nearest Sn (at first 2.06 Å away) moves by under 0.05 Å on average, and its nearest Sr (at first 2.40 Å away) moves about 0.15 Å outwards.", "n-type limit: not settled, since the whole cell rearranged around one form of O on Sr (4−), which might pin first. The structures that did settle put it at 0.40 eV or more, counted from the conduction-band bottom into the gap. With the Fermi level at that value, the Sr vacancy (2−) costs nothing. This is with chemical potentials, counted from the elements at 0 K, of −2.68 eV for Sr, 0.00 eV for Sn and −3.27 eV for O, in equilibrium with elemental Sn and solid SrO from the Materials Project.", "In that growth, with the Fermi level at the conduction-band bottom, the formation energies, in the order in which the acceptors would pin it, are −0.81 eV for the Sr vacancy (2−), −0.84 eV for the Sn vacancy (4−), −0.13 eV for interstitial O (2−), 1.37 eV for O on Sr (4−), 0.84 eV for Sr on Sn (2−), 1.62 eV for the Sn vacancy (3−, spin 1/2), 2.28 eV for O on Sn (4−), 2.84 eV for O on Sr (3−, spin 1/2), 4.68 eV for Sn on O (4−), 2.96 eV for O on Sr (2−), 4.59 eV for O on Sn (3−, spin 1/2), 4.78 eV for Sn on O (3−, spin 1/2), 2.06 eV for interstitial O (−, spin 1/2), 4.82 eV for Sn on O (2−), 7.76 eV for O on Sn (2−), 5.34 eV for O on Sr (−, spin 1/2), 5.39 eV for Sn on O (−, spin 1/2) and 10.69 eV for O on Sn (−, spin 1/2). For O on Sn (6−), Sr on O (2−), Sr on O (4−) and Sr on Sn (−) there is only a rough estimate from PBEsol, by which each would pin the Fermi level later. Around the Sr vacancy (2−), its 9 nearest O (at first 2.40 to 2.88 Å away) move by up to 0.4 Å outwards.", "HSE06 often falls short in a gap this wide. DD-RSH-CAM, a hybrid whose exact exchange follows the crystal's screening in r²SCAN, puts the band edges 6.0 eV apart, by our DFT code and without spin–orbit coupling. In oxides that is often 0.5 eV or more too wide. With its edges in place of HSE06's, the same defects would give a p-type limit of 2.05 eV. In our tests on four oxides and nitrides, published n-type limits lay within about 0.2 eV of DD-RSH-CAM's, and three p-type ones between the two hybrids'.", "O on Sr (2+) and O on Sn (2+) are left out, since each doesn't hold that charge here, and takes electrons from the valence band or from distant atoms. Whether a defect holds a charge was tested only in PBEsol or r²SCAN, so a state that is left out might be held with the Fermi level between r²SCAN's band edge and HSE06's.", "The remaining notes are on the crystal's structure and ground state.", "The crystal lies 6 meV per atom above another structure of this formula, one from the Materials Project in space group P4_2/ncm."]}, "run_times": {"this_property": ["Our DFT code, r²SCAN single point (7 atoms, 100 k-points): 3 s on 4 vCPUs (AMD EPYC).", "Our DFT code, HSE06 single point with band energies (7 atoms, 75 k-points, bands at 2 k-points): 16 s on 16 vCPUs (AMD EPYC).", "Our DFT code, r²SCAN single point with band energies (7 atoms, 243 k-points, bands at 4 k-points): 4 s on 4 vCPUs (AMD EPYC).", "Our DFT code, r²SCAN DFPT Γ-point phonons, permittivity and Born charges with their ground state (7 atoms, 100 k-points, further k-points of its own for the field's response): 16 s on 4 vCPUs (AMD EPYC).", "pydefect, finite-size charge corrections, 128 runs: 2 to 3 s each on 4 vCPUs, summing to 5.1 min.", "Our DFT code, r²SCAN DFPT permittivity and Born charges with their ground state (7 atoms, 100 k-points, further k-points of its own for the field's response): 9 s on 4 vCPUs (AMD EPYC).", "Our DFT code, RPA@r²SCAN dielectric matrix at one q-point with its ground state (7 atoms, 9 k-points, 932 empty bands, 150 eV screening cutoff): 7 s on 16 vCPUs (AMD EPYC).", "Our DFT code, DD-RSH-CAM single point (7 atoms, 75 k-points): 12 s on 16 vCPUs (AMD EPYC).", "Our DFT code, DD-RSH-CAM's screened stand-in single point with band energies (7 atoms, 75 k-points, bands at 2 k-points): 22 s on 16 vCPUs (AMD EPYC).", "Its runs, timed or not, include those on the perfect crystal, and any on an element, but not those behind its hull of competing phases."]}}